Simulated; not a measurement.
{"formula": "InSbSe", "space_group": "Cm", "property": "point defect", "of": {"defect": "As on Se's site", "site": ["Se", "2a", 0.4206, 0, 0.7426]}, "method": {"name": "r²SCAN+rVV10 supercell at one k-point, searched from several starting structures in PBEsol, corrected for its size, and set against HSE06's band edges", "program": "VASP 6.6.1, with our DFT code for the band edges and the permittivity, and pydefect 0.10.1 for the correction", "known_error": "Twenty-four acceptors' levels were 0.26 eV from measured ones on average, and mostly too deep; formation energies were 0.5 eV off for Schottky and Frenkel pairs, nearly all in halides, and a like calculation of neutral oxygen vacancies was 0.8 eV off."}, "notes": ["Charges from +1 to −1 were calculated, in a supercell of 48 atoms whose images lie 10.6 Å apart. There, at one mean-value k-point, away from Γ, VASP relaxed eleven defect structures with PBEsol, and then, with r²SCAN+rVV10, the best at each charge that the defect held. A relaxation stops, often at its first step in the second functional, once it is predicted to gain under 4 meV more in the first or 8 meV in the second, and that gain is counted. One that runs out of steps may have up to 50 meV left. The size correction (after Kumagai and Oba) uses a static permittivity of 8.2 to 11.4 by axis. Of two sites it is on the one that is lowest at a charge of −1, by 0.12 eV in PBEsol. Its other charges were started only there, and on another site its levels may differ.", "Only the nearest neighbours are listed, so longer bonds may be left out.", "The remaining notes are on the crystal's structure and ground state.", "The gap in r²SCAN+rVV10 is typically 20 to 30% too narrow, by our tests."], "values": {"host_band_gap_eV": 1.51, "stable_charges": [1, -1], "transition_levels": [{"charges": "+1/-1", "above_valence_band_eV": 0.24, "below_conduction_band_eV": 1.27}], "formation_energy_with_fermi_level_at_valence_band_top_eV": {"+1": 0.92, "0": 1.26, "-1": 1.4}, "formation_energy_with_fermi_level_in_mid_gap_eV": 0.64, "growth_for_these_energies": {"favours_the_defect": "most", "chemical_potentials_from_elements_at_0_K_eV": {"As": -0.14, "Se": -0.73}, "in_equilibrium_with": ["the phases into which the crystal would decompose, in its place", "solid InSe from the Materials Project", "solid InAs from the Materials Project"]}}, "structure": {"cell": {"a": 15.952, "b": 4.063, "c": 6.801, "beta": 114.14}, "sites": [["In", "2a", 0, 0, 0], ["In", "2a", 0.4903, 0, 0.4518], ["Sb", "2a", 0.1882, 0, 0.2714], ["Sb", "2a", 0.6816, 0, 0.5589], ["Se", "2a", 0.4206, 0, 0.7426], ["Se", "2a", 0.8943, 0, 0.2162]], "relaxed_in": "r²SCAN+rVV10", "starting_structure": "a calculated one from the Alexandria database"}, "ground_state": {"method": "r²SCAN+rVV10", "program": "our DFT code", "energy_above_hull_meV_per_atom": 29, "magnetic_order": "none"}, "notes_on_the_results": {"notes": ["Aligned by the mean electrostatic potential, HSE06's valence-band top lies 0.16 eV below r²SCAN+rVV10's, and its conduction-band bottom 0.15 eV above r²SCAN+rVV10's, whose gap is 1.20 eV with the supercell's settings. These values leave out spin–orbit coupling, which narrows the ground state's gap by 0.05 eV. Unless it is said below, a deep level stays put while those edges move, so its depth changes by that edge's shift.", "The level (+1/−1) takes more than one electron at once (negative U), and there the charge 0 lies 0.11 eV higher.", "At a charge of −1, it has 3 In at 2.60 Å, where Se had 3 In at 2.64 Å, and lies 0.3 Å off the site. At a charge of +1, it has 3 In at 2.62 to 2.66 Å and 1 Sb at 2.75 Å, where Se had 3 In at 2.64 Å, and lies 0.3 Å off the site, and one Sb atom has moved 1.3 Å off its site.", "These energies put the crystal 29 meV per atom above its competing phases of other formulas, which is within the functional's error, so it is taken as level with them, which narrows the chemical potentials' range or fixes them.", "With the Fermi level less than 0.11 eV below the conduction-band bottom its energy is below zero, so it would form until it had pushed the Fermi level back."]}, "run_times": {"this_property": ["Our DFT code, r²SCAN single point, 2 runs (6 atoms): 10 s (48 k-points) and 21 s (192 k-points) on 4 vCPUs (AMD EPYC).", "Our DFT code, r²SCAN single point with band energies, 3 runs (6 atoms, 48 k-points): from 8 s (bands at 17 k-points) to 13 s (bands at 91 k-points) on 4 vCPUs (AMD EPYC), summing to 30 s.", "Our DFT code, HSE06 single point with band energies (6 atoms, 80 k-points, bands at 6 k-points): 2.9 min on 16 vCPUs (AMD EPYC).", "Our DFT code, r²SCAN single point with band energies (6 atoms, 135 k-points, bands at 4 k-points): 12 s on 4 vCPUs (AMD EPYC).", "Our DFT code, r²SCAN DFPT Γ-point phonons, permittivity and Born charges with their ground state (6 atoms, 80 k-points, 280-point k-mesh for the density and further k-points of its own for the field's response): 49 s on 16 vCPUs (AMD EPYC).", "pydefect, finite-size charge corrections, 10 runs: 2 to 3 s each on 4 vCPUs (AMD EPYC), summing to 25 s.", "Its runs, timed or not, include those on the perfect crystal, and any on an element, but not those behind its hull of competing phases."]}}